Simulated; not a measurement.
{"material": "In₀.₄₃₇₅Al₀.₁₂₅Ga₀.₄₃₇₅P/Zn₀.₆₂₅Mg₀.₃₇₅Se on GaAs(110)", "family": "junctions between semiconductors of different families", "design": {"substrate": "GaAs", "face": "110", "first": "In0.4375Al0.125Ga0.4375P", "second": "Zn0.625Mg0.375Se"}, "junction": "In₀.₄₃₇₅Al₀.₁₂₅Ga₀.₄₃₇₅P/Zn₀.₆₂₅Mg₀.₃₇₅Se on GaAs(110)", "substrate": "GaAs", "face": "110", "method": "VASP. Each layer is strained to the substrate's lattice and relaxed in r²SCAN+rVV10. Its band edges are HSE06's, plus the shift that spin–orbit coupling gives the valence edge in r²SCAN. A superlattice of the two, relaxed in r²SCAN, lines them up. An alloy's conduction edge is the centre of its lowest unfolded valley. Its valence edge comes from the centre of its cell's three top levels, split again by the standard three-band formula, with its parents' calculated splitting under this strain and the cell's own strength of spin–orbit coupling.", "check_against_measurements": {"summary": "Against 14 measured junctions between families, the barrier for holes missed by 0.38 eV on average and by up to 0.75. Ten have germanium or its tin alloy as one side, six of them from one laboratory, and all ten steps came out too large in size. Only two join a III–V to a II–VI, and both came out about 0.2 eV too small. The other two, with silicon and copper chloride, came out 0.6 eV too small, and silicon-rich layers were left out of these rules after that was seen. Ten were measured on (001), where the offset depends on the interface's make-up, and all were calculated on (110). Barriers for electrons missed by 0.34 on average, their changes were no better than predicting none, and the gaps weren't scored.", "properties": {"barrier for holes": {"bar": "missed, with values 0.38 eV off on average against a bar of 0.34, though its error in a change is 0.17 where predicting no change has 0.49", "least_change_taken_as_resolved": "0.65 eV"}}, "failed": {"barrier for electrons": "an error in a change of 0.34 eV, against a bar of 0.17 and 0.33 for predicting no change"}}, "limits": "The atoms are at rest and the interfaces abrupt. Each layer is taken as coherent and uniform, whether or not it could be grown so. This method's gaps are mostly too small, by up to about 0.3 eV in cubic III–V compounds, 0.5 in cubic II–VI ones and 0.9 in ZnO, so it can close a narrow gap that is really open. Real interfaces between families mix and dope each other, which is left out. Against the centre of the top levels in cells of 256 atoms, in r²SCAN without spin–orbit coupling, an alloy's valence edge was mostly within 0.04 eV, but up to 0.12 too low in alloys of very unlike anions, whose highest, partly localised level lay up to 0.18 above it. The small cell also mixes the valleys, so the conduction edge can lie 0.3 eV above the cell's lowest level, and is then uncertain by about 0.1.", "definition": "A barrier is the step in energy that a carrier meets in passing from the first layer into the second, as the mean of the superlattice's two interfaces. For electrons it is the second layer's conduction edge less the first's, and for holes the first layer's valence edge less the second's.", "barriers_eV": {"HSE06": {"electrons": -0.123, "holes": 0.767}, "HSE06 with spin–orbit coupling": {"electrons": -0.123, "holes": 0.687}}, "alignment_as_calculated": "of type II, with electrons in the second layer and holes in the first, whose edges lie 2.00 eV apart, though its smaller barrier is near enough to zero for the method's error to change the type", "first_layer": {"material": "In0.4375Al0.125Ga0.4375P", "cell": "one special quasirandom structure of 32 atoms", "unstrained_a_by_Vegards_law_A": 5.635, "mean_strain_in_plane_percent": 0.28, "strain_along_growth_axis_percent": -0.28, "mean_tensile_stress_in_plane_GPa": 0.5, "mean_bond_lengths_A": {"Al–P": 2.383, "Ga–P": 2.378, "In–P": 2.53}, "band_gap_eV": {"HSE06": 2.14, "HSE06 with spin–orbit coupling": 2.121}, "HSE06_valleys_above_conduction_edge_eV": {"Γ": [0.0], "X": [0.15, 0.15, 0.07], "Δ": [0.18, 0.19, 0.09], "L": [0.19, 0.19, 0.26, 0.28]}, "splitting_of_top_two_valence_bands_from_its_parents_under_this_strain_eV": 0.022, "small_cells_own_highest_level_above_the_valence_edge_eV": 0.039, "structure_before_relaxing": {"cell_A": [[7.992, 0.0, 0.0], [0.0, 11.302, 0.0], [0.0, 0.0, 7.956]], "symbols": ["In", "P", "In", "P", "In", "P", "In", "P", "In", "P", "Ga", "P", "Ga", "P", "In", "P", "Al", "P", "Ga", "P", "Ga", "P", "In", "P", "Ga", "P", "Ga", "P", "Ga", "P", "Al", "P"], "positions_A": [[0.0, 0.0, 0.994], [0.0, 1.413, 2.983], [1.998, 2.826, 2.983], [1.998, 4.238, 0.994], [0.0, 0.0, 4.972], [0.0, 1.413, 6.961], [1.998, 2.826, 6.961], [1.998, 4.238, 4.972], [0.0, 5.651, 0.994], [0.0, 7.064, 2.983], [1.998, 8.476, 2.983], [1.998, 9.889, 0.994], [0.0, 5.651, 4.972], [0.0, 7.064, 6.961], [1.998, 8.476, 6.961], [1.998, 9.889, 4.972], [3.996, 0.0, 0.994], [3.996, 1.413, 2.983], [5.994, 2.826, 2.983], [5.994, 4.238, 0.994], [3.996, 0.0, 4.972], [3.996, 1.413, 6.961], [5.994, 2.826, 6.961], [5.994, 4.238, 4.972], [3.996, 5.651, 0.994], [3.996, 7.064, 2.983], [5.994, 8.476, 2.983], [5.994, 9.889, 0.994], [3.996, 5.651, 4.972], [3.996, 7.064, 6.961], [5.994, 8.476, 6.961], [5.994, 9.889, 4.972]]}, "structure_after_relaxing": {"cell_A": [[7.992, 0.0, 0.0], [0.0, 11.302, 0.0], [0.0, 0.0, 7.947]], "symbols": ["In", "P", "In", "P", "In", "P", "In", "P", "In", "P", "Ga", "P", "Ga", "P", "In", "P", "Al", "P", "Ga", "P", "Ga", "P", "In", "P", "Ga", "P", "Ga", "P", "Ga", "P", "Al", "P"], "positions_A": [[-0.037, -0.056, 1.034], [-0.108, 1.538, 2.98], [2.055, 2.853, 3.0], [2.109, 4.356, 0.99], [-0.038, -0.053, 4.926], [0.005, 1.417, 6.953], [2.062, 2.85, 6.926], [2.001, 4.445, 4.961], [-0.034, 5.7, 1.024], [0.001, 7.198, 3.069], [2.05, 8.455, 3.001], [2.092, 9.865, 1.107], [-0.038, 5.719, 4.927], [-0.105, 7.094, 6.855], [2.05, 8.446, 6.942], [2.102, 9.89, 4.861], [4.031, -0.069, 1.03], [4.107, 1.329, 2.992], [5.938, 2.856, 3.001], [5.882, 4.241, 1.098], [4.032, -0.061, 4.931], [3.999, 1.205, 6.946], [5.936, 2.846, 6.931], [5.976, 4.332, 4.861], [4.031, 5.693, 1.029], [3.999, 7.067, 2.982], [5.946, 8.446, 3.0], [5.896, 9.751, 0.996], [4.022, 5.7, 4.936], [4.108, 6.96, 6.957], [5.946, 8.437, 6.939], [5.884, 9.777, 4.968]]}}, "second_layer": {"material": "Zn0.625Mg0.375Se", "cell": "one special quasirandom structure of 32 atoms", "unstrained_a_by_Vegards_law_A": 5.755, "mean_strain_in_plane_percent": -1.81, "strain_along_growth_axis_percent": 1.6, "mean_tensile_stress_in_plane_GPa": -1.8, "mean_bond_lengths_A": {"Mg–Se": 2.532, "Zn–Se": 2.444}, "band_gap_eV": {"HSE06": 2.784, "HSE06 with spin–orbit coupling": 2.685}, "HSE06_valleys_above_conduction_edge_eV": {"Γ": [0.0], "X": [1.08, 1.08, 0.92], "Δ": [1.23, 1.23, 1.09], "L": [1.41, 1.41, 1.19, 1.19]}, "splitting_of_top_two_valence_bands_from_its_parents_under_this_strain_eV": 0.109, "small_cells_own_highest_level_above_the_valence_edge_eV": 0.005, "structure_before_relaxing": {"cell_A": [[7.992, 0.0, 0.0], [0.0, 11.302, 0.0], [0.0, 0.0, 8.228]], "symbols": ["Zn", "Se", "Zn", "Se", "Zn", "Se", "Zn", "Se", "Zn", "Se", "Zn", "Se", "Mg", "Se", "Mg", "Se", "Zn", "Se", "Zn", "Se", "Mg", "Se", "Zn", "Se", "Mg", "Se", "Zn", "Se", "Mg", "Se", "Mg", "Se"], "positions_A": [[0.0, 0.0, 1.029], [0.0, 1.413, 3.086], [1.998, 2.826, 3.086], [1.998, 4.238, 1.029], [0.0, 0.0, 5.143], [0.0, 1.413, 7.2], [1.998, 2.826, 7.2], [1.998, 4.238, 5.143], [0.0, 5.651, 1.029], [0.0, 7.064, 3.086], [1.998, 8.476, 3.086], [1.998, 9.889, 1.029], [0.0, 5.651, 5.143], [0.0, 7.064, 7.2], [1.998, 8.476, 7.2], [1.998, 9.889, 5.143], [3.996, 0.0, 1.029], [3.996, 1.413, 3.086], [5.994, 2.826, 3.086], [5.994, 4.238, 1.029], [3.996, 0.0, 5.143], [3.996, 1.413, 7.2], [5.994, 2.826, 7.2], [5.994, 4.238, 5.143], [3.996, 5.651, 1.029], [3.996, 7.064, 3.086], [5.994, 8.476, 3.086], [5.994, 9.889, 1.029], [3.996, 5.651, 5.143], [3.996, 7.064, 7.2], [5.994, 8.476, 7.2], [5.994, 9.889, 5.143]]}, "structure_after_relaxing": {"cell_A": [[7.992, 0.0, 0.0], [0.0, 11.302, 0.0], [0.0, 0.0, 8.269]], "symbols": ["Zn", "Se", "Zn", "Se", "Zn", "Se", "Zn", "Se", "Zn", "Se", "Zn", "Se", "Mg", "Se", "Mg", "Se", "Zn", "Se", "Zn", "Se", "Mg", "Se", "Zn", "Se", "Mg", "Se", "Zn", "Se", "Mg", "Se", "Mg", "Se"], "positions_A": [[0.002, 0.05, 1.064], [0.001, 1.397, 3.1], [1.972, 2.814, 3.075], [1.939, 4.167, 1.039], [0.002, 0.044, 5.14], [0.001, 1.349, 7.238], [1.971, 2.793, 7.268], [1.997, 4.083, 5.171], [-0.0, 5.633, 1.064], [0.001, 7.076, 3.048], [1.972, 8.53, 3.075], [1.999, 9.956, 1.093], [0.0, 5.623, 5.167], [-0.006, 6.984, 7.308], [1.971, 8.54, 7.248], [1.948, 9.897, 5.102], [3.998, 0.052, 1.075], [3.996, 1.47, 3.04], [6.021, 2.814, 3.075], [6.053, 4.167, 1.039], [3.996, 0.084, 5.161], [3.997, 1.426, 7.326], [6.022, 2.793, 7.268], [5.996, 4.083, 5.171], [3.996, 5.649, 1.034], [3.997, 7.152, 3.085], [6.021, 8.53, 3.074], [5.995, 9.957, 1.092], [3.996, 5.624, 5.119], [3.992, 7.046, 7.208], [6.009, 8.544, 7.244], [6.045, 9.899, 5.099]]}}, "superlattice_before_relaxing": {"cell_A": [[7.992, 0.0, 0.0], [0.0, 11.302, 0.0], [0.0, 0.0, 32.433]], "symbols": ["In", "P", "In", "P", "In", "P", "In", "P", "In", "P", "Ga", "P", "Ga", "P", "In", "P", "Al", "P", "Ga", "P", "Ga", "P", "In", "P", "Ga", "P", "Ga", "P", "Ga", "P", "Al", "P", "In", "P", "In", "P", "In", "P", "In", "P", "In", "P", "Ga", "P", "Ga", "P", "In", "P", "Al", "P", "Ga", "P", "Ga", "P", "In", "P", "Ga", "P", "Ga", "P", "Ga", "P", "Al", "P", "Zn", "Se", "Zn", "Se", "Zn", "Se", "Zn", "Se", "Zn", "Se", "Zn", "Se", "Mg", "Se", "Mg", "Se", "Zn", "Se", "Zn", "Se", "Mg", "Se", "Zn", "Se", "Mg", "Se", "Zn", "Se", "Mg", "Se", "Mg", "Se", "Zn", "Se", "Zn", "Se", "Zn", "Se", "Zn", "Se", "Zn", "Se", "Zn", "Se", "Mg", "Se", "Mg", "Se", "Zn", "Se", "Zn", "Se", "Mg", "Se", "Zn", "Se", "Mg", "Se", "Zn", "Se", "Mg", "Se", "Mg", "Se"], "positions_A": [[7.954, 11.246, 1.034], [7.884, 1.538, 2.98], [2.055, 2.853, 3.0], [2.109, 4.356, 0.99], [7.954, 11.249, 4.926], [0.005, 1.417, 6.953], [2.062, 2.85, 6.926], [2.001, 4.445, 4.961], [7.958, 5.7, 1.024], [0.001, 7.198, 3.069], [2.05, 8.455, 3.001], [2.092, 9.865, 1.107], [7.954, 5.719, 4.927], [7.887, 7.094, 6.855], [2.05, 8.446, 6.942], [2.102, 9.89, 4.861], [4.031, 11.233, 1.03], [4.107, 1.329, 2.992], [5.938, 2.856, 3.001], [5.882, 4.241, 1.098], [4.032, 11.241, 4.931], [3.999, 1.205, 6.946], [5.936, 2.846, 6.931], [5.976, 4.332, 4.861], [4.031, 5.693, 1.029], [3.999, 7.067, 2.982], [5.946, 8.446, 3.0], [5.896, 9.751, 0.996], [4.022, 5.7, 4.936], [4.108, 6.96, 6.957], [5.946, 8.437, 6.939], [5.884, 9.777, 4.968], [7.954, 11.246, 8.981], [7.884, 1.538, 10.927], [2.055, 2.853, 10.947], [2.109, 4.356, 8.937], [7.954, 11.249, 12.873], [0.005, 1.417, 14.9], [2.062, 2.85, 14.873], [2.001, 4.445, 12.908], [7.958, 5.7, 8.971], [0.001, 7.198, 11.016], [2.05, 8.455, 10.948], [2.092, 9.865, 9.054], [7.954, 5.719, 12.874], [7.887, 7.094, 14.802], [2.05, 8.446, 14.889], [2.102, 9.89, 12.808], [4.031, 11.233, 8.978], [4.107, 1.329, 10.939], [5.938, 2.856, 10.949], [5.882, 4.241, 9.045], [4.032, 11.241, 12.878], [3.999, 1.205, 14.893], [5.936, 2.846, 14.878], [5.976, 4.332, 12.808], [4.031, 5.693, 8.976], [3.999, 7.067, 10.929], [5.946, 8.446, 10.947], [5.896, 9.751, 8.943], [4.022, 5.7, 12.883], [4.108, 6.96, 14.905], [5.946, 8.437, 14.886], [5.884, 9.777, 12.915], [0.002, 0.05, 16.958], [0.001, 1.397, 18.994], [1.972, 2.814, 18.969], [1.939, 4.167, 16.933], [0.002, 0.044, 21.034], [0.001, 1.349, 23.133], [1.971, 2.793, 23.162], [1.997, 4.083, 21.065], [7.991, 5.633, 16.958], [0.001, 7.076, 18.942], [1.972, 8.53, 18.969], [1.999, 9.956, 16.987], [0.0, 5.623, 21.062], [7.986, 6.984, 23.202], [1.971, 8.54, 23.142], [1.948, 9.897, 20.996], [3.998, 0.052, 16.97], [3.996, 1.47, 18.934], [6.021, 2.814, 18.97], [6.053, 4.167, 16.934], [3.996, 0.084, 21.056], [3.997, 1.426, 23.22], [6.022, 2.793, 23.162], [5.996, 4.083, 21.065], [3.996, 5.649, 16.929], [3.997, 7.152, 18.979], [6.021, 8.53, 18.968], [5.995, 9.957, 16.986], [3.996, 5.624, 21.013], [3.992, 7.046, 23.102], [6.009, 8.544, 23.138], [6.045, 9.899, 20.994], [0.002, 0.05, 25.227], [0.001, 1.397, 27.263], [1.972, 2.814, 27.239], [1.939, 4.167, 25.203], [0.002, 0.044, 29.304], [0.001, 1.349, 31.402], [1.971, 2.793, 31.432], [1.997, 4.083, 29.334], [7.991, 5.633, 25.228], [0.001, 7.076, 27.211], [1.972, 8.53, 27.238], [1.999, 9.956, 25.257], [0.0, 5.623, 29.331], [7.986, 6.984, 31.471], [1.971, 8.54, 31.412], [1.948, 9.897, 29.266], [3.998, 0.052, 25.239], [3.996, 1.47, 27.203], [6.021, 2.814, 27.239], [6.053, 4.167, 25.203], [3.996, 0.084, 29.325], [3.997, 1.426, 31.489], [6.022, 2.793, 31.432], [5.996, 4.083, 29.334], [3.996, 5.649, 25.198], [3.997, 7.152, 27.249], [6.021, 8.53, 27.237], [5.995, 9.957, 25.256], [3.996, 5.624, 29.282], [3.992, 7.046, 31.372], [6.009, 8.544, 31.408], [6.045, 9.899, 29.263]]}, "superlattice_after_relaxing": {"cell_A": [[7.992, 0.0, 0.0], [0.0, 11.302, 0.0], [0.0, 0.0, 32.433]], "symbols": ["In", "P", "In", "P", "In", "P", "In", "P", "In", "P", "Ga", "P", "Ga", "P", "In", "P", "Al", "P", "Ga", "P", "Ga", "P", "In", "P", "Ga", "P", "Ga", "P", "Ga", "P", "Al", "P", "In", "P", "In", "P", "In", "P", "In", "P", "In", "P", "Ga", "P", "Ga", "P", "In", "P", "Al", "P", "Ga", "P", "Ga", "P", "In", "P", "Ga", "P", "Ga", "P", "Ga", "P", "Al", "P", "Zn", "Se", "Zn", "Se", "Zn", "Se", "Zn", "Se", "Zn", "Se", "Zn", "Se", "Mg", "Se", "Mg", "Se", "Zn", "Se", "Zn", "Se", "Mg", "Se", "Zn", "Se", "Mg", "Se", "Zn", "Se", "Mg", "Se", "Mg", "Se", "Zn", "Se", "Zn", "Se", "Zn", "Se", "Zn", "Se", "Zn", "Se", "Zn", "Se", "Mg", "Se", "Mg", "Se", "Zn", "Se", "Zn", "Se", "Mg", "Se", "Zn", "Se", "Mg", "Se", "Zn", "Se", "Mg", "Se", "Mg", "Se"], "positions_A": [[7.973, 11.259, 1.092], [7.888, 1.602, 2.983], [2.051, 2.909, 2.986], [2.093, 4.272, 0.871], [7.955, 11.283, 4.921], [0.006, 1.454, 6.953], [2.059, 2.895, 6.92], [1.998, 4.499, 4.955], [7.976, 5.618, 1.121], [0.002, 7.241, 3.06], [2.052, 8.512, 2.964], [2.11, 9.915, 1.073], [7.956, 5.78, 4.938], [7.887, 7.14, 6.873], [2.047, 8.495, 6.944], [2.105, 9.92, 4.855], [4.019, 11.279, 1.179], [4.101, 1.411, 3.068], [5.941, 2.914, 2.98], [5.891, 4.199, 0.999], [4.032, 11.278, 4.964], [4.0, 1.255, 6.959], [5.942, 2.892, 6.917], [5.98, 4.388, 4.849], [4.003, 5.597, 1.113], [3.994, 7.089, 2.974], [5.942, 8.498, 3.008], [5.884, 9.866, 1.09], [4.02, 5.751, 4.944], [4.107, 7.011, 6.96], [5.949, 8.482, 6.96], [5.884, 9.807, 4.993], [7.956, 11.302, 9.002], [7.888, 1.59, 10.96], [2.06, 2.904, 10.968], [2.111, 4.394, 8.945], [7.959, 11.314, 12.924], [0.0, 1.363, 15.04], [2.005, 2.833, 14.85], [1.999, 4.497, 12.945], [7.964, 5.74, 8.987], [0.004, 7.245, 11.031], [2.05, 8.509, 10.943], [2.092, 9.918, 9.052], [7.955, 5.773, 12.899], [7.878, 7.047, 14.89], [2.014, 8.409, 14.792], [2.099, 9.954, 12.8], [4.033, 11.282, 8.98], [4.11, 1.378, 10.929], [5.941, 2.907, 10.944], [5.885, 4.287, 9.037], [4.039, 11.3, 12.87], [3.996, 1.299, 14.839], [5.989, 2.826, 14.808], [5.983, 4.388, 12.807], [4.031, 5.737, 8.968], [3.998, 7.111, 10.911], [5.949, 8.494, 10.946], [5.899, 9.803, 8.952], [4.024, 5.765, 12.874], [4.109, 7.029, 14.852], [5.971, 8.433, 14.814], [5.902, 9.835, 12.904], [-0.018, 0.009, 16.911], [-0.009, 1.311, 19.001], [1.969, 2.735, 18.993], [1.925, 4.264, 17.075], [-0.01, -0.004, 21.056], [-0.004, 1.311, 23.142], [1.975, 2.747, 23.164], [1.997, 4.028, 21.067], [7.96, 5.757, 16.827], [-0.002, 7.054, 18.932], [1.968, 8.493, 18.995], [1.999, 9.898, 16.996], [-0.002, 5.568, 21.019], [7.988, 6.931, 23.16], [1.975, 8.482, 23.146], [1.946, 9.863, 21.017], [4.004, 0.026, 16.781], [3.997, 1.381, 18.839], [6.016, 2.736, 19.013], [6.047, 4.222, 17.066], [3.991, 0.045, 21.0], [3.997, 1.368, 23.192], [6.014, 2.752, 23.181], [5.99, 4.034, 21.082], [4.005, 5.708, 16.951], [3.991, 7.131, 19.041], [6.017, 8.484, 18.94], [5.984, 9.817, 16.859], [3.993, 5.572, 21.05], [3.996, 6.997, 23.13], [6.013, 8.488, 23.113], [6.033, 9.857, 20.967], [0.002, -0.012, 25.215], [0.002, 1.348, 27.238], [1.977, 2.761, 27.206], [1.945, 4.134, 25.189], [0.009, 0.006, 29.279], [0.001, 1.425, 31.305], [2.024, 2.852, 31.464], [2.013, 4.031, 29.29], [7.988, 5.591, 25.197], [0.0, 7.035, 27.181], [1.974, 8.487, 27.246], [2.003, 9.9, 25.253], [0.002, 5.55, 29.263], [7.992, 7.033, 31.323], [2.032, 8.526, 31.445], [1.959, 9.854, 29.273], [4.005, -0.004, 25.219], [3.998, 1.411, 27.193], [6.017, 2.763, 27.244], [6.045, 4.13, 25.214], [3.998, 0.038, 29.32], [4.001, 1.33, 31.55], [5.973, 2.854, 31.523], [5.985, 4.029, 29.338], [3.998, 5.618, 25.234], [3.998, 7.108, 27.297], [6.02, 8.489, 27.24], [5.997, 9.892, 25.237], [4.0, 5.568, 29.323], [4.011, 6.94, 31.461], [5.975, 8.531, 31.431], [6.043, 9.863, 29.264]]}, "run_times": ["r²SCAN+rVV10 relaxation of a strained layer in VASP, 2 runs (32 atoms): 1,192 to 3,194 s each on 16 vCPUs (AMD EPYC, Intel Xeon).", "r²SCAN and HSE06 levels of a strained layer in VASP, 2 runs (32 atoms): 940 to 1,837 s each on 16 vCPUs (AMD EPYC).", "r²SCAN levels of a strained layer, without and with spin–orbit coupling, in VASP, 2 runs (32 atoms): 676 to 827 s each on 16 vCPUs (AMD EPYC).", "r²SCAN relaxation of the superlattice in VASP (128 atoms): 2,953 s on 60 vCPUs (AMD EPYC)."]}